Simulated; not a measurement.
{"formula": "InSiP3", "space_group": "Pnma", "property": "Seebeck coefficient against doping and temperature", "of": {"carriers": "holes"}, "method": {"name": "Boltzmann equation at a constant relaxation time, on HSE06's bands with spin–orbit coupling, as our own script fitted them to its levels and r²SCAN's", "program": "The DFT code and BoltzTraP2 26.3.1", "known_error": "In our tests on 16 doped crystals with gaps under 1 eV in r²SCAN, it missed 66 measured coefficients by 20 μV/K in the median, and nine in ten by under 70. Our checks add no k-points between the lines that a note describes, so a value can occasionally be off by several times what they show, above all where many bands cross near an edge, as in a supercell."}, "notes": ["Each mass is that of one parabolic band with as many holes and the same conductivity or Seebeck coefficient. Those are of the holes alone, and count the undoped crystal's own among them.", "The values without an axis are for grains of all orientations side by side.", "While one sign of carrier conducts, the coefficient depends on how the relaxation time changes with energy, and not on its length. The second set of values has scattering in proportion to the density of states, which in doped crystals missed measurements by more, nearly always falling short, and sometimes had the wrong sign.", "The highest power factor is sought among the dopings of 10¹⁷ to 10²¹ per cm³ that give the coefficient the carriers' own sign, and leave the Fermi level within 0.5 eV of the gap.", "Doping only moves the Fermi level in the static crystal's bands, which is crude at 10²¹ per cm³. Phonon drag and polarons are left out, and whether the crystal can be so doped or so heated isn't calculated."], "caution": "Some of these results are doubtful; see the notes after them.", "structure": {"cell": {"a": 6.124, "b": 10.182, "c": 6.58}, "sites": [["In", "4a", 0, 0, 0], ["Si", "4c", 0.0005, 0.25, 0.4199], ["P", "4c", 0.1296, 0.25, 0.1011], ["P", "8d", 0.0968, 0.0665, 0.5927]], "relaxed_in": "r²SCAN", "starting_structure": "a calculated one from the Alexandria database"}, "values": {"net_doping_per_cm3": [1e+18, 1e+19, 1e+20, 1e+21], "seebeck_coefficient_microvolt_per_K": {"300 K": [457, 263, 92, null], "600 K": [366, 338, 152, null], "900 K": [13, 267, 191, null]}, "seebeck_coefficient_with_scattering_by_density_of_states_microvolt_per_K": {"300 K": [422, 231, 75, null], "600 K": [399, 309, 127, null], "900 K": [182, 293, 160, null]}, "seebeck_coefficient_by_axis_microvolt_per_K": {"a": {"300 K": [479, 282, 102, null], "600 K": [267, 353, 163, null], "900 K": [-106, 217, 199, null]}, "b": {"300 K": [451, 257, 91, null], "600 K": [222, 332, 150, null], "900 K": [-199, 151, 184, null]}, "c": {"300 K": [451, 256, 87, null], "600 K": [465, 332, 146, null], "900 K": [238, 330, 188, null]}}, "conductivity_over_relaxation_time_1e18_per_ohm_m_s": {"300 K": [0.05, 0.51, 5.5, null], "600 K": [0.07, 0.54, 5.6, null], "900 K": [0.44, 0.7, 5.6, null]}, "conductivity_over_relaxation_time_by_axis_1e18_per_ohm_m_s": {"a": {"300 K": [0.037, 0.38, 4.9, null], "600 K": [0.066, 0.46, 5.2, null], "900 K": [0.53, 0.69, 5.3, null]}, "b": {"300 K": [0.021, 0.21, 2.1, null], "600 K": [0.031, 0.21, 2.2, null], "900 K": [0.27, 0.31, 2.1, null]}, "c": {"300 K": [0.094, 0.94, 9.4, null], "600 K": [0.11, 0.94, 9.4, null], "900 K": [0.53, 1.1, 9.3, null]}}, "undoped_seebeck_coefficient_microvolt_per_K": {"300 K": -153, "600 K": -72, "900 K": -38}, "undoped_seebeck_coefficient_with_scattering_by_density_of_states_microvolt_per_K": {"300 K": null, "600 K": 94, "900 K": 147}, "undoped_seebeck_coefficient_by_axis_microvolt_per_K": {"a": {"300 K": -535, "600 K": -257, "900 K": -156}, "b": {"300 K": -475, "600 K": -305, "900 K": -244}, "c": {"300 K": 476, "600 K": 272, "900 K": 205}}, "undoped_conductivity_over_relaxation_time_1e18_per_ohm_m_s": {"300 K": 0.00012, "600 K": 0.046, "900 K": 0.44}, "undoped_conductivity_over_relaxation_time_by_axis_1e18_per_ohm_m_s": {"a": {"300 K": 0.00016, "600 K": 0.059, "900 K": 0.54}, "b": {"300 K": 7.8e-05, "600 K": 0.029, "900 K": 0.28}, "c": {"300 K": 0.00014, "600 K": 0.051, "900 K": 0.5}}, "undoped_carriers_of_each_sign_per_cm3": {"300 K": 1000000000000000.0, "600 K": 4e+17, "900 K": 4e+18}, "fermi_level_below_the_valence_band_top_eV": {"300 K": [-0.07, -0.01, 0.1, null], "600 K": [-0.19, -0.07, 0.09, null], "900 K": [-0.22, -0.14, 0.06, null]}, "conductivity_mass_in_electron_masses": {"300 K": [0.56, 0.55, 0.51, null], "600 K": [0.53, 0.52, 0.51, null], "900 K": [0.51, 0.51, 0.51, null]}, "seebeck_mass_in_electron_masses": {"300 K": [0.76, 0.75, 0.7, null], "600 K": [0.71, 0.7, 0.67, null], "900 K": [0.67, 0.67, 0.64, null]}, "highest_power_factor_over_relaxation_time_1e10_W_per_m_K2_s": {"300 K": 5.0, "600 K": 13, "900 K": 22}, "doping_at_that_power_factor_per_cm3": {"300 K": 5e+19, "600 K": 1e+20, "900 K": 2e+20}, "seebeck_coefficient_at_that_power_factor_microvolt_per_K": {"300 K": 132, "600 K": 146, "900 K": 148}, "gap_of_these_bands_eV": 0.5}, "ground_state": {"method": "r²SCAN", "program": "dft", "energy_above_hull_meV_per_atom": 19, "magnetic_order": "none"}, "notes_on_the_results": {"notes": ["The bands are r²SCAN's, corrected by a fit to HSE06's own levels at 36 k-points. Near the edges the fit misses a point that is left out of it by about 2 meV, on average.", "The bands have a gap of 0.50 eV, against a gap of 0.17 eV in r²SCAN with spin–orbit coupling. HSE06 was made self-consistent on a thin k-mesh, which can widen a narrow gap by about 0.05 eV.", "Within 0.3 eV of their top, the valence bands have maxima at Γ (one valley).", "The sums count the calculated bands' states within 1.2 eV of the band edges, with BoltzTraP2's limit on the Fermi function's argument (fd._FD_XMAX) set to 60. For the second set, our script finds the mean squared velocity at each energy in bins of 0.005 meV, on up to eight randomly shifted k-meshes.", "BoltzTraP2 interpolated the bands from 546 k-points that symmetry leaves distinct, and misses further points near the edges by about 1 meV. The crystal's lattice planes lie up to 10.2 Å apart, so each k-point near a band edge was put on a line of 12 across the zone, at right angles to those planes. As a check, the sums were repeated with lines of half as many, and with a Fourier series that is smoother from one line to the next, each time with other random shifts. That changes the given tables of Seebeck coefficients and conductivities by 3% or less, with a coefficient's size taken as at least 86 μV/K and at most 500. Any that it changes by over 5%, or doesn't give, is null, as is an axis's coefficient wherever its conductivity is. So is any mass or power factor that rests on one, or itself changes by over 10%, or whose best doping isn't settled.", "The undoped crystal's own electrons and holes change the coefficient by 10 μV/K or more up to 10¹⁸ per cm³ at 600 K and up to 10¹⁹ at 900 K, and the second set's often at heavier doping and lower temperature too. Those values hang on the gap, and on giving electrons and holes the same relaxation time.", "The undoped values hang on the gap, and the coefficient above all on the assumption that electrons and holes have the same relaxation time. At 600 and 900 K the two sets disagree even in its sign, so the bands alone don't settle it. At 300 K they hold only for a perfect crystal, since a real one's defects can outnumber so few carriers.", "A Seebeck coefficient is also null where the Fermi level would lie over 0.5 eV beyond the gap, which wasn't calculated.", "The remaining notes are on the crystal's structure and ground state.", "In r²SCAN, a gap as narrow as this crystal's is often half the real one, or less."]}, "run_times": {"this_property": ["r²SCAN+SOC single point with band energies, 7 runs (20 atoms, 48 k-points): from 12 s (bands at 24 k-points) to 67 s (bands at 75 k-points) on 16 vCPUs, summing to 4.7 min.", "Gaussian-process model of a hybrid's correction to the bands, 3 runs: 1 s each on 4 vCPUs (AMD EPYC), summing to 3 s.", "HSE06+SOC single point with band energies, 2 runs (20 atoms, 12 k-points, light settings): 2.0 min (bands at 12 k-points) and 2.9 min (bands at 18 k-points) on 32 vCPUs (Intel Xeon).", "r²SCAN+SOC single point with band energies, 3 runs (20 atoms, 48 k-points, bands at 99 k-points): 2.1 to 3.7 min each on 16 vCPUs (Intel Xeon), summing to 7.9 min.", "BoltzTraP2, band interpolation and Boltzmann transport, 3 runs (20 atoms, 8 bands): from 5 s (475 irreducible k-points) to 6 s (546 irreducible k-points) on 4 vCPUs (AMD EPYC), summing to 16 s.", "BoltzTraP2, band interpolation and search for valleys (20 atoms, 8 bands, 255 irreducible k-points): 2 s on 4 vCPUs (AMD EPYC).", "Together these used 6.0 vCPU-hours."]}}